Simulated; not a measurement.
{"formula": "C12H16O3", "space_group": "P-1", "property": "Bader charges", "method": {"name": "r²SCAN+rVV10, with Bader's analysis of the density", "program": "our DFT code", "known_error": "In our tests on over 100 crystals, our DFT code's and VASP's mean charges of an element differed by 0.01 e in the median, and by about 0.3 e at most, in perchlorates, where our DFT code's match a calculation with all the electrons."}, "notes": ["Sites are numbered by element in the order of the structure's list, and are given only where an element's atoms differ by 0.05 e or more.", "A Bader charge is not an oxidation state: in a salt it's usually smaller, and in an alloy it also counts how the atoms share the space.", "Our own script averages the atoms' charges, and gives any maximum of the density on a bond between two like atoms of a non-metal or metalloid to those atoms.", "The remaining notes are on the crystal's structure and ground state.", "In a crystal of molecules, the gap in r²SCAN+rVV10 was typically 35 to 45% narrower than by G₀W₀ in our tests."], "values": {"mean_charges_e": {"C": 0.17, "H": 0.1, "O": -1.22}, "charges_of_unlike_sites_e": {"C1": -0.02, "C2": 0.55, "C3": 0.04, "C4": 0.03, "C5": -0.01, "C6": 0.53, "C7": 0.04, "C8": -0.01, "C9": -0.02, "C10": 0.0, "C11": 0.96, "C12": -0.03, "H1": 0.0, "H2": 0.01, "H3": 0.63, "H4": 0.0, "H5": -0.01, "H6": 0.0, "H7": 0.1, "H8": 0.66, "H9": -0.01, "H10": -0.02, "H11": 0.06, "H12": 0.0, "H13": 0.06, "H14": 0.03, "H15": 0.09, "H16": 0.0}, "mean_basin_volumes_Å3": {"C": 9.0, "H": 5.9, "O": 15.9}}, "structure": {"cell": {"a": 7.087, "b": 7.929, "c": 10.304, "alpha": 74.86, "beta": 69.11, "gamma": 88.66}, "sites": [["C", "2i", -0.0008, 0.27, 0.4914], ["C", "2i", 0.1404, 0.7402, 0.0925], ["C", "2i", 0.1655, 0.6943, 0.5729], ["C", "2i", 0.2007, 0.846, 0.6289], ["C", "2i", 0.2091, 0.885, 0.1184], ["C", "2i", 0.2347, 0.5828, 0.1146], ["C", "2i", 0.3558, 0.8177, 0.7017], ["C", "2i", 0.3702, 0.8762, 0.168], ["C", "2i", 0.3993, 0.9813, 0.7402], ["C", "2i", 0.3952, 0.5736, 0.1632], ["C", "2i", 0.4357, 0.0319, 0.1977], ["C", "2i", 0.4629, 0.7189, 0.1897], ["H", "2i", 0.0338, 0.8581, 0.4297], ["H", "2i", 0.0127, 0.3669, 0.5463], ["H", "2i", 0.0431, 0.3553, 0.9752], ["H", "2i", 0.0561, 0.8721, 0.7043], ["H", "2i", 0.1247, 0.5727, 0.6606], ["H", "2i", 0.1461, 0.2686, 0.4073], ["H", "2i", 0.1373, 1.0064, 0.0992], ["H", "2i", 0.2328, 0.3401, 0.1127], ["H", "2i", 0.2487, 0.965, 0.5384], ["H", "2i", 0.3071, 0.6739, 0.4911], ["H", "2i", 0.2617, 0.0162, 0.8169], ["H", "2i", 0.3004, 0.7079, 0.7993], ["H", "2i", 0.4103, 0.2909, 0.7744], ["H", "2i", 0.4425, 0.0937, 0.6441], ["H", "2i", 0.4647, 0.4509, 0.1795], ["H", "2i", 0.497, 0.7802, 0.6308], ["O", "2i", 0.0177, 0.2477, 0.9536], ["O", "2i", 0.1624, 0.4452, 0.0865], ["O", "2i", 0.3555, 0.171, 0.1762]], "relaxed_in": "r²SCAN+rVV10", "starting_structure": "a measured one from the Crystallography Open Database"}, "ground_state": {"method": "r²SCAN+rVV10", "program": "our DFT code", "energy_above_hull_meV_per_atom": 131, "magnetic_order": "none"}, "notes_on_the_results": {"notes": ["The basins leave out 4% of the cell, where the density is under 0.001 electrons per bohr³.", "The remaining notes are on the crystal's structure and ground state.", "Its volume ends 9% smaller than in the measured structure from which it began. The calculation leaves out thermal and zero-point expansion."]}, "run_times": {"this_property": ["Our DFT code, r²SCAN+rVV10 single point with Bader charges (62 atoms, 84 k-points): 31 s on 16 vCPUs (AMD EPYC)."]}}